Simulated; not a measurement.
{"formula": "CaNb(PO4)2", "space_group": "C2/m", "property": "a calculation that gave no result", "of": {"calculation": "magnetocrystalline anisotropy", "settings": {"functional": "r2SCAN", "self-consistent": false}}, "method": {"name": "magnetocrystalline anisotropy, for the crystal as relaxed in r²SCAN", "program": "dft"}, "notes": ["The remaining notes are on the crystal's structure and ground state.", "r²SCAN can choose the wrong magnetic order, or give one to a crystal that really has none."], "caution": "The crystal's structure or ground state is in some doubt; see the notes after the results.", "structure": {"cell": {"a": 8.114, "b": 5.334, "c": 7.141, "beta": 91.82}, "sites": [["Ca", "2a", 0, 0, 0], ["Nb", "2c", 0, 0, 0.5], ["P", "4i", 0.3591, 0, 0.7352], ["O", "4i", 0.2369, 0, 0.563], ["O", "4i", 0.2766, 0, 0.9193], ["O", "8j", 0.0338, 0.26, 0.2833]], "relaxed_in": "r²SCAN", "starting_structure": "a calculated one from the Alexandria database"}, "ground_state": {"method": "r²SCAN", "program": "dft", "energy_above_hull_meV_per_atom": 48, "magnetic_order": "antiferromagnetic"}, "notes_on_the_results": {"notes": ["The anisotropy is not settled, since second variation couldn't be solved, and self-consistent runs alone aren't made for an order of so low a symmetry. The finest k-mesh has 45 points, with a smearing of 0.05 eV.", "The remaining notes are on the crystal's structure and ground state.", "Without a U, the gap in r²SCAN of a compound with moments on an open d shell can be several times too narrow."]}, "run_times": {"this_calculation": ["r²SCAN single point with force-theorem magnetic anisotropy, stopped by an error (24 atoms, 45 k-points, spin-polarised): 47 s on 16 vCPUs (AMD EPYC).", "r²SCAN single point (24 atoms, 45 k-points, spin-polarised): 20 s on 16 vCPUs (AMD EPYC).", "pymatgen, Ewald sums of magnetic dipoles: 1 s on 4 vCPUs (AMD EPYC).", "Together these used 18 vCPU-minutes."]}}